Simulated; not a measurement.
{"formula": "Bi3CrO7", "space_group": "C222_1", "property": "effective masses", "method": {"name": "r²SCAN+U without spin–orbit coupling or phonons, as the bare bands' conductivity masses, averaged over each edge's carriers at 300 K", "program": "The DFT code and BoltzTraP2 26.3.1"}, "notes": ["A carrier's mass is the harmonic mean over directions.", "The distance to the next band is the least at one k-point, among the states within 0.1 eV of the edge.", "The masses are averaged over magnetic domains.", "Spin–orbit coupling on its heavy atoms can change the masses markedly.", "The moments are held in their order, which a real crystal may have lost at 300 K. Another order, even of nearly the same energy, can halve or double a heavy mass.", "These masses can depend strongly on the U, and with the same U two codes differed by a quarter in one of our tests. Real carriers in such a crystal may hop as small polarons, which are left out.", "The remaining notes are on the crystal's structure and ground state.", "r²SCAN+U can choose the wrong magnetic order, or give one to a crystal that really has none."], "caution": "Some of these results are doubtful; see the notes after them.", "structure": {"cell": {"a": 7.691, "b": 10.467, "c": 7.369}, "sites": [["Bi", "4a", 0.0431, 0, 0], ["Bi", "8c", 0.232, 0.2688, 0.7603], ["Cr", "4a", 0.5035, 0, 0], ["O", "4b", 0, 0.1425, 0.25], ["O", "4b", 0, 0.5567, 0.25], ["O", "4b", 0, 0.8562, 0.25], ["O", "8c", 0.1789, 0.3702, 0.0391], ["O", "8c", 0.1985, 0.3797, 0.4648]], "relaxed_in": "r²SCAN+U (U = 1 eV on Cr)", "starting_structure": "a calculated one from the Alexandria database"}, "values": {"electron_mass_mₑ": 1.5, "electron_masses_by_direction_mₑ": {"along c": 1.2, "along b": 1.6, "along a": 2.1}, "electron_density_of_states_mass_mₑ": 2.3, "effective_density_of_conduction_states_at_300_K_per_cm3": 8.8e+19, "distance_to_the_next_conduction_band_of_its_spin_eV": 0.0, "hole_mass_mₑ": 3.2, "hole_masses_by_direction_mₑ": {"along a": 1.8, "along b": 4.7, "along c": 6.5}, "hole_density_of_states_mass_mₑ": 3.5, "effective_density_of_valence_states_at_300_K_per_cm3": 1.7e+20, "distance_to_the_next_valence_band_of_its_spin_eV": 0.0}, "ground_state": {"method": "r²SCAN+U", "program": "dft", "energy_above_hull_meV_per_atom": 119, "magnetic_order": "antiferromagnetic"}, "notes_on_the_results": {"notes": ["The gap of these bands, 0.17 eV, is well under HSE06's, 0.63, but HSE06 can overstate the gaps of such compounds, so either may be the nearer.", "The real crystal may be a metal, without these band edges.", "The magnetic cell is twice as large as the crystal's primitive cell. That folds the bands, so the next band can be the same one, brought from another wavevector.", "The remaining notes are on the crystal's structure and ground state.", "In its magnetic order, a distortion shifts atoms by up to 0.06 Å, which is averaged out in the structure that is given.", "The ground state's band edges weren't searched for again with spin–orbit coupling, so its gap with that may be too wide.", "In our tests on oxides of tetravalent or pentavalent Cr, so narrow a gap in r²SCAN with a U was typically a quarter of HSE06's. So it may be several times too narrow, though the only one that we could set against measurement was too wide."], "on_the_method": {"known_error": "We have no test on magnets or on bands as narrow as its holes', whose masses depend strongly on the functional and the U, and whose real carriers often hop as small polarons."}}, "run_times": {"this_property": ["r²SCAN+U single point with band energies, 8 runs (44 atoms, 192 k-points, spin-polarised): from 2.3 min (bands at 1 k-point) to 7.3 min (bands at 160 k-points) on 16 vCPUs (AMD EPYC), summing to 45 min.", "BoltzTraP2, band interpolation and Boltzmann transport (44 atoms, 20 bands, 509 irreducible k-points): 8 s on 4 vCPUs (AMD EPYC).", "Together these used 12 vCPU-hours."]}}